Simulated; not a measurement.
{"formula": "TmNi4P2", "space_group": "P4_2/mnm", "property": "phonon-limited electrical resistivity", "method": {"name": "Harmonic phonons and their coupling to the electrons by linear response in r²SCAN, without spin–orbit coupling, and then the Boltzmann equation, whose result our own script scales to the converged plasma energy", "program": "our DFT code", "known_error": "In our tests it gave 0.35 to 1.6 times the measured resistivities of 37 compounds, and typically 0.85 times, but no crystal in those tests has 4f moments."}, "notes": ["The mesh of phonons stands for a supercell 12 Å wide. The electrons' smearing of 0.4 eV, with which the phonons were calculated, can hide a weak charge-density wave. For the sums over the Fermi surface, the phonons and their coupling were interpolated onto a much denser mesh.", "The resistivity that is given without an axis is the inverse of the conductivity's mean over directions, the mean free path is a mean too, and the plasma energy a root mean square.", "Spin fluctuations are left out, and if they are strong here they would add to the resistivity. The 4f moments of Tm, which would scatter the carriers too, are left out.", "In our tests on 20 superconductors, λ in r²SCAN was typically 1.5 times the value inferred from experiment.", "The remaining notes are on the crystal's structure and ground state.", "Tm is calculated as trivalent, with its 4f electrons held in the core, so their moment and levels are left out. Its PAW file is pslibrary's, regenerated with an added f projector that was set by agreement with VASP."], "caution": "Some of these results are doubtful; see the notes after them.", "structure": {"cell": {"a": 7.014, "c": 3.551}, "sites": [["Tm", "2a", 0, 0, 0], ["Ni", "8i", 0.1651, 0.5832, 0], ["P", "4f", 0.2795, 0.2795, 0]], "relaxed_in": "r²SCAN", "starting_structure": "a calculated one from the Materials Project"}, "values": {"resistivity_300K_microohm_cm": 47, "resistivity_by_axis_300K_microohm_cm": {"a": 56, "c": 36}, "resistivity_rise_300K_percent_per_K": 0.38, "resistivity_77K_microohm_cm": 5.7, "resistivity_of_8nm_wire_along_best_of_three_axes_300K_microohm_cm": 49, "current_weighted_mean_free_path_300K_nm": 3.9, "drude_lifetime_300K_fs": 15, "electronic_thermal_conductivity_by_wiedemann_franz_300K_W_per_m_K": 16, "plasma_energy_eV": 2.7, "plasma_energy_by_axis_eV": {"a": 2.4, "c": 3.1}, "root_mean_square_fermi_speed_1e6_m_per_s": 0.23, "states_of_both_spins_at_fermi_level_per_eV_per_atom": 0.66, "electron_phonon_coupling_lambda": 0.31, "transport_electron_phonon_coupling": 0.33, "phonon_energy_below_which_half_of_the_transport_coupling_lies_meV": 21, "phonon_energy_below_which_half_of_the_resistivity_at_77K_lies_meV": 18}, "ground_state": {"method": "r²SCAN", "program": "our DFT code", "energy_above_hull_meV_per_atom": 0, "magnetic_order_without_4f_moments": "none"}, "notes_on_the_results": {"notes": ["In μΩ cm, the resistivity is 1207 times the transport coupling, λ_tr, over the square of the plasma energy in eV, times 0.92 for how fully 300 K excites the phonons, and times 0.91 for the rest: the current favours the states that scatter least, and the bands change within kT of the Fermi level. The rise with temperature and the value at 77 K are by Ziman's formula, which at 77 K lay 10 to 80% above the full Boltzmann equation in our tests.", "The wire is a square one along c, the best of three directions at right angles, whose walls scatter every electron diffusely. Wires in other directions may differ: in our two tests on cubic metals, they gave up to 7% more in NiAl, and about twice as much in ReO₃.", "The mean free path isn't scaled to the converged plasma energy, and its convergence with the mesh for the Fermi surface wasn't checked. With an eighth of the points on the mesh for the Fermi surface, the resistivity comes out within 1%, and the wire's differs by under 1%. The full mesh's density of states is within 3% of the converged one. The phonons' own mesh wasn't refined. At q = (0.5, 0, 0) and q = (0.5, 0, 0.5) in the reciprocal axes of the cell that is given, where a distortion would double the primitive cell, the phonons are merely interpolated, so an instability there could be missed."]}, "run_times": {"this_property": ["Our DFT code, r²SCAN single point, 2 runs (14 atoms): 8 s (72 k-points) and 23 s (504 k-points) on 4 vCPUs (Intel Xeon).", "Our DFT code, r²SCAN relaxation (14 atoms, 216 k-points, 3 steps): 9 s on 16 vCPUs (AMD EPYC).", "Our DFT code, r²SCAN DFPT electron–phonon coupling with its ground state, Boltzmann resistivity and Eliashberg equations (14 atoms, 216 k-points, 8-point q-mesh, 4,096-point fine k- and q-mesh): 73 min on 60 vCPUs (Intel Xeon).", "Together these used 73 vCPU-hours."]}}